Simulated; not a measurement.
{"material": "amorphous SiO₂/largely crystalline HfO₂ with an oxide layer of 75% Th and 25% Mo", "family": "dipole layers between amorphous silica and largely crystalline hafnia", "design": {"dopant": "Mo", "codopant": "Th", "share": 75}, "added_cations_1e14_per_cm2": {"Mo": 1.81, "Th": 5.44}, "method": "Learned potentials made this structure. NEP89 quenched the two films, and PET-MAD relaxed them, and then, with every mass set to 25 u, melted the middle of the stack at 5000 K, held it at 3200 K for 4.5 ps, cooled it to 1400 K in 9 ps and then to 100 K, and relaxed it. r²SCAN at 500 eV (PAW, Γ point, dipole correction) then relaxed it for up to 12 steps, towards 0.12 eV/Å. Atoms tagged 0 stayed where the potentials put them, and those tagged 2 moved as one body. The undoped stacks' and crystalline oxides' values were calculated beforehand in the DFT code, with the same PAW files. A threshold shift is the vacuum step of a blank, which is the same stack with a layer of HfO₂, less this stack's.", "check_against_measurements": "This method missed its check: for six elements, differences between mean shifts were 0.32 V off, where 0.25 was allowed and predicting no change gives 0.44. That supports a large change's direction, and not its size. The other quantities are unchecked. No measured shift was compared for Mo. No measured shift was compared for Th.", "limits": "There is no silicon channel, gate metal or fixed charge, and the layer was put at the interface by hand. The potentials have no explicit long-range electrostatics. PET-MAD's energies favour large dipoles more than r²SCAN's do, so it probably exaggerates differences between layers. The slab's free faces can set its gap. The melt's height is fixed by an assumed volume for each oxide, which the added thickness mostly repeats.", "note": "This is one small glass. Its step scatters from glass to glass by 0.6 to 1.2 V, depending on the layer, so only the mean of many is a prediction. A state's shares are as the DFT code divides it among the atoms, and another division would give other shares.", "zero_of_the_shifts": "The blank only adds HfO₂ to HfO₂, which should shift nothing, yet its vacuum step lies 0.26 ± 0.05 V from that of the stack with no layer, for an unknown cause. So the zero of these shifts is unsure by about that much, and those from the blank were mostly more negative than the measured ones.", "threshold_shift_of_all_cells_V": {"mean": -0.302, "standard_error": 0.068, "cells": 125, "mean_from_the_stack_with_no_layer": -0.033}, "r2SCAN": {"vacuum_step_hafnia_less_silica_eV": -0.712, "slab_gap_eV": 2.831, "highest_filled_state_shares": {"O": 0.95, "Si": 0.0, "Hf": 0.05, "Th": 0.0, "Mo": 0.0}, "lowest_empty_state_shares": {"O": 0.4, "Si": 0.0, "Hf": 0.01, "Th": 0.05, "Mo": 0.54}, "threshold_shift_V": -0.906, "largest_force_left_eV_per_angstrom": 1.55, "dopants": {"Mo": {"effective_coordination_number": 3.9, "oxygen_bond_angstrom": 1.777, "share_of_its_oxygens_on_Si": 0.0, "share_of_its_oxygens_on_Hf": 0.12}, "Th": {"effective_coordination_number": 5.3, "oxygen_bond_angstrom": 2.307, "share_of_its_oxygens_on_Si": 0.44, "share_of_its_oxygens_on_Hf": 0.22}}, "Si_O_Si_bridges": 42, "oxygens_on_one_Si": 12, "O_O_bonds": 0}, "structure_from_the_learned_potentials": {"cell_angstrom": [10.5, 10.5, 30.0], "elements": "O O O O Si O Si O O O O O Si O O Si Si Si O Si Si O O O Si O Si O O Si O O O Si O O O O O Si Si O O Si O O O O O Si Si O O O O O O Si Si O Si O O O Si Si O O Si O O Si O O Hf Hf O O O O O O O O O Hf Hf O Hf O Hf Hf Hf Hf O O Hf O Hf O O O O O O O O Hf Hf O Hf Hf Hf O O O Hf O O O O O O Hf O Hf O O O O O O Hf Hf O O O Hf O O O O Hf Hf O O O O O O O O O O Th Th Mo O O O Mo Th O O Th O O O Th Th", "tags": "10110000110111101011100100001110110111110001000101110100000011100101001011211212112221121211122221221211121222221122222121121111121221211112221211111111111111111111111111", "positions_angstrom": [[5.183, 7.531, 10.036], [8.443, 6.073, 7.805], [6.702, 2.436, 10.017], [2.96, 9.853, 11.503], [9.724, 2.888, 8.287], [2.887, 0.908, 7.991], [4.263, 3.494, 6.959], [10.034, 6.24, 5.796], [0.88, 9.16, 10.049], [0.535, 10.196, 12.352], [4.219, 4.968, 6.292], [9.308, 6.566, 10.447], [3.37, 1.824, 9.281], [5.454, 4.995, 9.347], [2.722, 5.316, 13.095], [7.697, 0.242, 5.816], [8.496, 2.506, 15.732], [8.454, 5.959, 6.172], [4.455, 0.89, 10.042], [2.985, 6.554, 12.138], [6.34, 4.02, 10.338], [3.634, 6.554, 8.154], [2.22, 6.694, 5.99], [7.136, 10.336, 9.764], [1.938, 1.7, 6.905], [7.77, 4.581, 5.582], [6.352, 8.117, 6.076], [4.83, 7.526, 5.932], [7.788, 4.683, 10.129], [4.395, 0.124, 11.504], [5.624, 4.062, 11.761], [3.028, 2.708, 6.203], [8.912, 8.76, 8.92], [8.886, 5.501, 9.288], [8.655, 2.882, 7.099], [9.228, 1.845, 9.491], [7.002, 7.163, 11.86], [4.403, 7.284, 12.533], [10.054, 3.48, 12.621], [7.784, 1.253, 10.262], [7.491, 9.409, 8.46], [9.236, 10.458, 5.373], [0.541, 7.594, 7.89], [1.509, 9.155, 11.56], [6.641, 9.567, 5.344], [3.904, 3.24, 8.551], [10.012, 4.357, 8.921], [5.561, 9.493, 11.735], [6.643, 8.289, 7.659], [4.385, 6.205, 9.532], [9.607, 4.493, 13.836], [5.814, 8.554, 16.73], [7.672, 0.173, 7.451], [9.211, 8.272, 12.48], [0.144, 10.117, 7.658], [0.609, 8.67, 5.489], [5.844, 3.1, 6.788], [0.024, 8.908, 8.738], [0.727, 7.261, 6.29], [7.322, 1.73, 5.264], [8.628, 6.892, 11.939], [3.236, 5.889, 10.64], [1.758, 7.644, 12.09], [1.306, 0.767, 5.733], [0.179, 10.134, 6.027], [5.579, 7.878, 11.578], [0.671, 2.4, 7.706], [8.95, 5.756, 13.047], [3.73, 6.478, 6.556], [7.495, 7.1, 5.53], [2.262, 2.258, 10.429], [7.357, 3.101, 6.171], [10.266, 1.972, 20.989], [5.155, 0.007, 18.927], [7.41, 7.218, 24.308], [1.261, 3.65, 20.677], [7.934, 3.769, 19.026], [8.557, 1.969, 24.735], [2.601, 3.6, 19.065], [8.884, 3.72, 22.922], [7.562, 1.97, 20.681], [10.264, 9.069, 21.119], [3.307, 5.465, 24.733], [0.91, 3.716, 22.73], [0.87, 8.968, 24.688], [1.19, 0.242, 20.624], [9.06, 1.984, 19.183], [8.559, 8.967, 24.736], [6.499, 3.801, 20.538], [6.158, 3.721, 22.723], [3.722, 8.928, 19.492], [3.761, 1.882, 19.287], [1.166, 7.216, 20.632], [7.41, 3.718, 24.309], [3.313, 8.972, 24.732], [6.117, 8.97, 24.677], [4.749, 8.971, 23.202], [1.782, 1.844, 13.523], [10.001, 8.969, 23.213], [3.312, 1.969, 24.731], [5.037, 7.216, 19.104], [3.629, 3.718, 22.914], [6.931, 2.259, 16.212], [5.206, 3.982, 18.995], [9.888, 5.549, 17.389], [3.633, 7.219, 22.922], [3.386, 5.179, 17.236], [4.749, 1.97, 23.202], [7.412, 0.217, 24.309], [0.868, 1.97, 24.69], [10.0, 1.97, 23.214], [2.162, 3.717, 24.312], [6.455, 0.246, 20.497], [2.647, 0.162, 19.064], [8.882, 7.222, 22.917], [6.112, 5.469, 24.68], [2.162, 7.218, 24.313], [6.159, 7.217, 22.721], [0.911, 7.221, 22.728], [5.036, 5.485, 21.067], [3.632, 0.221, 22.915], [6.761, 5.905, 16.285], [2.29, 8.966, 20.93], [2.167, 0.218, 24.314], [7.858, 0.227, 18.869], [6.333, 7.22, 20.632], [7.569, 5.656, 20.578], [2.339, 1.911, 20.894], [5.058, 1.953, 20.886], [0.865, 5.473, 24.681], [5.002, 8.988, 21.071], [8.555, 5.471, 24.732], [4.746, 5.468, 23.204], [3.698, 5.528, 19.278], [6.116, 1.971, 24.676], [7.54, 8.943, 20.739], [10.301, 5.422, 21.039], [9.22, 5.401, 19.258], [7.798, 7.514, 18.53], [8.885, 0.218, 22.923], [0.911, 0.218, 22.733], [6.16, 0.218, 22.723], [9.11, 9.095, 19.462], [9.996, 5.472, 23.208], [3.405, 0.091, 15.317], [10.353, 0.195, 19.082], [4.374, 2.044, 17.328], [0.006, 3.705, 19.096], [4.5, 1.239, 12.634], [4.355, 3.328, 14.776], [10.185, 7.35, 19.28], [8.48, 0.992, 11.714], [8.446, 3.884, 14.837], [9.407, 2.526, 17.085], [5.545, 0.386, 16.276], [0.28, 1.813, 11.571], [1.816, 0.842, 15.055], [8.44, 8.223, 15.759], [2.524, 7.298, 19.039], [0.384, 4.682, 14.815], [7.228, 7.515, 16.787], [0.993, 4.26, 16.883], [1.576, 1.986, 16.369], [9.121, 1.409, 14.715], [8.78, 9.96, 13.798], [6.79, 10.245, 14.679], [2.3, 5.466, 20.778], [0.607, 10.096, 15.105], [5.247, 4.042, 16.584], [3.746, 3.344, 12.724]]}, "structure_after_r2SCAN": {"cell_angstrom": [10.5, 10.5, 30.0], "elements": "O O O O Si O Si O O O O O Si O O Si Si Si O Si Si O O O Si O Si O O Si O O O Si O O O O O Si Si O O Si O O O O O Si Si O O O O O O Si Si O Si O O O Si Si O O Si O O Si O O Hf Hf O O O O O O O O O Hf Hf O Hf O Hf Hf Hf Hf O O Hf O Hf O O O O O O O O Hf Hf O Hf Hf Hf O O O Hf O O O O O O Hf O Hf O O O O O O Hf Hf O O O Hf O O O O Hf Hf O O O O O O O O O O Th Th Mo O O O Mo Th O O Th O O O Th Th", "tags": "10110000110111101011100100001110110111110001000101110100000011100101001011211212112221121211122221221211121222221122222121121111121221211112221211111111111111111111111111", "positions_angstrom": [[5.192, 7.572, 9.99], [8.443, 6.073, 7.805], [6.733, 2.47, 9.832], [2.98, 9.855, 11.339], [9.724, 2.888, 8.287], [2.887, 0.908, 7.991], [4.263, 3.494, 6.959], [10.034, 6.24, 5.796], [0.821, 9.186, 10.081], [0.681, 10.303, 12.465], [4.219, 4.968, 6.292], [9.344, 6.624, 10.354], [3.314, 1.862, 9.282], [5.476, 5.031, 9.265], [2.873, 5.424, 13.154], [7.697, 0.242, 5.816], [8.636, 2.747, 15.281], [8.454, 5.959, 6.172], [4.453, 1.07, 10.123], [3.052, 6.653, 12.163], [6.356, 4.026, 10.233], [3.634, 6.554, 8.154], [2.22, 6.694, 5.99], [7.112, 10.344, 9.743], [1.938, 1.7, 6.905], [7.77, 4.581, 5.582], [6.352, 8.117, 6.076], [4.83, 7.526, 5.932], [7.791, 4.73, 10.132], [4.363, 0.161, 11.488], [5.6, 3.989, 11.629], [3.028, 2.708, 6.203], [8.909, 8.767, 8.9], [8.901, 5.51, 9.275], [8.655, 2.882, 7.099], [9.232, 1.815, 9.436], [7.035, 7.265, 11.775], [4.459, 7.416, 12.506], [9.98, 3.898, 12.237], [7.777, 1.274, 10.176], [7.491, 9.409, 8.46], [9.236, 10.458, 5.373], [0.541, 7.594, 7.89], [1.51, 9.229, 11.563], [6.641, 9.567, 5.344], [3.904, 3.24, 8.551], [10.012, 4.357, 8.921], [5.561, 9.582, 11.641], [6.643, 8.289, 7.659], [4.414, 6.232, 9.515], [9.66, 4.817, 13.559], [5.643, 9.39, 16.408], [7.672, 0.173, 7.451], [9.184, 8.644, 12.045], [0.144, 10.117, 7.658], [0.609, 8.67, 5.489], [5.844, 3.1, 6.788], [0.024, 8.908, 8.738], [0.727, 7.261, 6.29], [7.322, 1.73, 5.264], [8.679, 7.164, 11.767], [3.316, 5.908, 10.688], [1.802, 7.715, 12.108], [1.306, 0.767, 5.733], [0.179, 10.134, 6.027], [5.615, 7.974, 11.508], [0.671, 2.4, 7.706], [9.124, 6.242, 13.013], [3.73, 6.478, 6.556], [7.495, 7.1, 5.53], [2.198, 2.305, 10.405], [7.357, 3.101, 6.171], [10.494, 2.472, 20.536], [5.309, 0.591, 18.69], [7.638, 7.737, 23.83], [1.486, 4.142, 20.208], [8.136, 4.266, 18.525], [8.786, 2.488, 24.258], [2.833, 4.119, 18.619], [9.112, 4.239, 22.445], [7.789, 2.525, 20.26], [10.5, 9.574, 20.647], [3.536, 5.984, 24.256], [1.138, 4.235, 22.252], [1.099, 9.487, 24.211], [1.399, 0.735, 20.136], [9.252, 2.45, 18.745], [8.787, 9.486, 24.258], [6.721, 4.318, 20.07], [6.387, 4.24, 22.246], [3.945, 9.459, 18.99], [3.992, 2.334, 18.852], [1.386, 7.72, 20.138], [7.638, 4.238, 23.832], [3.542, 9.491, 24.255], [6.346, 9.489, 24.2], [4.978, 9.49, 22.725], [1.678, 2.175, 13.405], [10.23, 9.488, 22.736], [3.541, 2.488, 24.254], [5.325, 7.722, 18.499], [3.857, 4.238, 22.437], [7.075, 2.409, 15.673], [5.45, 4.471, 18.488], [10.204, 6.01, 16.965], [3.862, 7.738, 22.445], [3.654, 5.558, 16.717], [4.977, 2.49, 22.725], [7.641, 0.736, 23.832], [1.097, 2.489, 24.213], [10.229, 2.489, 22.737], [2.391, 4.236, 23.835], [6.696, 0.782, 20.106], [2.824, 0.65, 18.57], [9.11, 7.741, 22.44], [6.341, 5.989, 24.202], [2.391, 7.738, 23.836], [6.388, 7.736, 22.244], [1.14, 7.741, 22.251], [5.243, 6.03, 20.546], [3.861, 0.74, 22.438], [6.351, 6.608, 15.922], [2.515, 9.465, 20.428], [2.396, 0.737, 23.837], [8.061, 0.723, 18.523], [6.589, 7.746, 20.135], [7.798, 6.144, 20.132], [2.562, 2.396, 20.423], [5.284, 2.552, 20.47], [1.093, 5.992, 24.204], [5.203, 9.398, 20.593], [8.784, 5.99, 24.255], [4.975, 5.987, 22.727], [3.923, 6.016, 18.79], [6.345, 2.491, 24.199], [7.776, 9.473, 20.393], [10.534, 5.906, 20.554], [9.451, 5.859, 18.793], [7.836, 8.091, 18.244], [9.114, 0.738, 22.446], [1.14, 0.737, 22.256], [6.389, 0.737, 22.245], [9.292, 9.59, 19.038], [10.225, 5.991, 22.731], [3.04, 0.257, 14.998], [10.551, 0.685, 18.622], [4.526, 2.467, 16.874], [0.223, 4.144, 18.621], [4.393, 1.18, 12.73], [4.654, 3.335, 14.363], [10.35, 7.839, 18.831], [8.428, 1.102, 11.643], [8.464, 4.181, 14.482], [9.497, 2.836, 16.647], [5.264, 0.975, 15.159], [0.127, 1.992, 11.664], [1.496, 1.084, 14.934], [8.101, 8.712, 15.607], [2.774, 7.777, 18.56], [0.48, 4.831, 14.473], [6.861, 8.129, 16.663], [1.256, 4.646, 16.504], [1.62, 2.246, 16.235], [9.429, 1.752, 14.208], [8.84, 10.026, 13.744], [6.815, 10.566, 14.066], [2.519, 5.972, 20.29], [0.313, 10.325, 15.312], [5.493, 4.383, 16.174], [3.625, 3.428, 12.458]]}, "run_times": ["melt and quench of 2 cells with the learned potential PET-MAD, 64 runs (170 atoms): 2,316 to 6,025 s each on 4 vCPUs (AMD EPYC, Intel Xeon).", "r²SCAN relaxation, 127 runs (170 atoms): 137 to 1,621 s each on 16 vCPUs (AMD EPYC, Intel Xeon).", "HSE06 single point, 4 runs (170 atoms): 528 to 2,302 s each on 16 vCPUs (AMD EPYC, Intel Xeon)."]}